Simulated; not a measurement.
{"formula": "V3RhC", "space_group": "C2/m", "property": "relaxed structure and formation energy", "method": {"name": "r²SCAN", "program": "dft", "known_error": "On magnetic metals in our tests, it missed measured formation enthalpies by 0.08 eV per atom and volumes by 2% on average. Its competing phases and elements may have used any of our builds. Put on one zero, their energies agreed within 0.13 meV per atom in nine of ten, but about one magnetic run in fifty ended in another state."}, "notes": ["A learned potential took the relaxation's first steps, and DFT finished it. No distortion of lower symmetry was looked for, except any that an order of spins or orbitals brings, so the crystal may be unstable against one.", "The hull is built from a list of measured and predicted phases of these elements, in the same method. Most of those were relaxed by a learned potential and then loosely by DFT, which in a few left the potential's cell as it was.", "In our tests the cohesive energies of 22 transition metals missed by 0.4 eV per atom on average, and a compound carries its elements' errors in proportion.", "The states at the Fermi level are averaged over about 0.1 eV.", "A label such as V1 counts that element's sites, in the structure's order.", "The formation energy is relative to bcc V, fcc Rh and graphite.", "Our list of phases has no other structure of this formula, so none was compared."], "caution": "Some of these results are doubtful; see the notes after them.", "values": {"formation_energy_eV_per_atom": -0.407, "energy_above_hull_meV_per_atom": 113, "cohesive_energy_eV_per_atom": 5.82, "band_gap_eV": 0.0, "states_at_fermi_level_per_eV_per_atom": 0.83, "unenhanced_sommerfeld_coefficient_mJ_per_K2_per_mol_of_atoms": 1.95, "density_g_per_cm3": 7.38, "volume_Å3_per_atom": 12.05, "magnetic_order": "antiferromagnetic", "kind_of_order_is_decided_in_this_method": false, "net_moment_μB_per_formula_unit": 0.0, "dimensions_of_bonding": 3, "is_polar": false, "nearest_neighbours_Å": {"V–C": 1.94, "V–Rh": 2.52}, "neighbours": {"V1": "2 C at 1.94 and 1.99 Å (94° apart), 3 Rh (1 at 2.64 and 2 at 2.68 Å) and 9 V at 2.69 to 2.92 Å", "V2": "1 C at 2.01 Å, 7 V (1 at 2.46 and 6 at 2.83 to 2.92 Å) and 5 Rh (2 at 2.52, 1 at 2.59 and 2 at 2.96 Å)", "V3": "3 C (1 at 1.98 and 2 at 2.03 Å), 1 Rh at 2.74 Å and 11 V at 2.76 to 3.06 Å", "Rh": "9 V at 2.52 to 2.96 Å and 3 Rh (1 at 2.79 and 2 at 2.84 Å)", "C": "6 V at 1.94 to 2.03 Å [CV₆ octahedron, angles 86 to 93°]"}, "lowest_mixture_of_other_formulas": [{"formula": "V2C", "space_group": "Pnma", "share_of_atoms": 0.6, "formation_energy_eV_per_atom": -0.572, "structure_is_by_analogy": true}, {"formula": "VRh", "space_group": "Cmmm", "share_of_atoms": 0.4, "formation_energy_eV_per_atom": -0.442, "structure_is_from": "the Materials Project"}], "energy_above_that_mixture_meV_per_atom": 113}, "structure": {"cell": {"a": 9.118, "b": 4.046, "c": 7.253, "beta": 115.74}, "sites": [["V", "4i", 0.1137, 0, 0.1959], ["V", "4i", 0.1306, 0, 0.654], ["V", "4i", 0.364, 0, 0.0699], ["Rh", "4i", 0.3709, 0, 0.555], ["C", "4i", 0.123, 0, 0.9264]], "relaxed_in": "r²SCAN", "before_relaxation": {"source": "a calculated one from the Alexandria database", "space_group": "C2/m", "cell": {"a": 9.144, "b": 4.064, "c": 7.358, "beta": 116.07}, "sites": [["V", "4i", 0.1156, 0, 0.1951], ["V", "4i", 0.131, 0, 0.6567], ["V", "4i", 0.365, 0, 0.0675], ["Rh", "4i", 0.3723, 0, 0.5573], ["C", "4i", 0.1224, 0, 0.9257]]}}, "notes_on_the_results": {"notes": ["Through its 2 C, V1 shares an edge with 1 V, and corners with 8 V (V–C–V 90 to 180°). Through its 1 C, V2 shares corners with 5 V (V–C–V 89 to 180°). Through its 3 C, V3 shares edges with 2 V, and corners with 11 V (V–C–V 89 to 176°). That count leaves out Rh.", "The V₂C in the mixture lies 9 meV per atom below a measured form, which is in space group Pbcn (COD 1533881).", "The magnetic order is undecided, since the lowest states are too close to rank with confidence. DFT often gives a metal weak moments that the real one lacks, so this one's may not be real."]}, "run_times": {"relaxation_and_ground_state": ["The learned potential PET-OMat, first guess at the structure, which DFT may not use (10 atoms): 8 s on 4 vCPUs (Intel Xeon).", "r²SCAN single point, 2 runs (10 atoms): 20 s (100 k-points, spin-polarised) and 23 s (288 k-points, light settings) on 4 vCPUs (Intel Xeon).", "r²SCAN single point, 15 runs: from 7 s (10 atoms, 288 k-points, spin-polarised, light settings) to 44 s (20 atoms, 144 k-points, spin-polarised, light settings) on 16 vCPUs, summing to 4.0 min.", "r²SCAN relaxation, 3 runs: from 21 s (10 atoms, 288 k-points, spin-polarised, 7 steps) to 61 s (20 atoms, 400 k-points, spin-polarised, 6 steps) on 16 vCPUs, summing to 2.1 min.", "r²SCAN single point with band energies (20 atoms, 400 k-points, bands at 282 k-points, spin-polarised): 70 s on 16 vCPUs (AMD EPYC).", "Together these used 2.0 vCPU-hours."]}}